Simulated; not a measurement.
{"formula": "AuInTe", "space_group": "P3m1", "property": "relaxed structure and formation energy", "method": {"name": "r²SCAN+rVV10", "program": "dft"}, "notes": ["A learned potential took the relaxation's first steps, and DFT finished it. No distortion of lower symmetry was looked for, except any that an order of spins or orbitals brings, so the crystal may be unstable against one.", "The values with spin–orbit coupling rest on a further run, with no atom moved. All the others leave it out.", "The hull is built from a list of measured and predicted phases of these elements, in the same method. Most of those were relaxed by a learned potential and then loosely by DFT, which in a few left the potential's cell as it was.", "In our tests the cohesive energies of 22 transition metals missed by 0.4 eV per atom on average, and a compound carries its elements' errors in proportion.", "The states at the Fermi level are averaged over about 0.1 eV.", "The formation energy is relative to fcc Au, fcc In and trigonal Te.", "Our list of phases has no other structure of this formula, so none was compared."], "values": {"formation_energy_eV_per_atom": -0.207, "energy_above_hull_meV_per_atom": 93, "cohesive_energy_eV_per_atom": 3.19, "band_gap_eV": 0.0, "states_at_fermi_level_per_eV_per_atom": 0.36, "unenhanced_sommerfeld_coefficient_mJ_per_K2_per_mol_of_atoms": 0.85, "density_g_per_cm3": 9.83, "volume_Å3_per_atom": 24.74, "magnetic_order": "none", "formation_energy_with_spin_orbit_eV_per_atom": -0.206, "band_gap_with_spin_orbit_eV": 0.0, "states_at_fermi_level_with_spin_orbit_per_eV_per_atom": 0.36, "dimensions_of_bonding": 3, "is_polar": true, "nearest_neighbours_Å": {"Au–In": 2.8, "Au–Te": 2.87}, "neighbours": {"Au": "3 In at 2.80 Å and 3 Te at 2.87 Å", "In": "3 Au at 2.80 Å and 3 Te at 3.09 Å", "Te": "3 Au at 2.87 Å and 3 In at 3.09 Å [TeAu₃In₃ octahedron, angles 84 to 92°]"}, "lowest_mixture_of_other_formulas": [{"formula": "In7Te10", "space_group": "R32", "share_of_atoms": 0.567, "formation_energy_eV_per_atom": -0.424, "structure_is_from": "the Materials Project"}, {"formula": "Au10In3", "space_group": "P6_3/m", "share_of_atoms": 0.433, "formation_energy_eV_per_atom": -0.137, "structure_is_from": "the Materials Project"}], "energy_above_that_mixture_meV_per_atom": 93}, "structure": {"cell": {"a": 4.138, "c": 5.005}, "sites": [["Au", "1a", 0, 0, 0], ["In", "1b", "1/3", "2/3", 0.29], ["Te", "1c", "2/3", "1/3", 0.6826]], "relaxed_in": "r²SCAN+rVV10", "before_relaxation": {"source": "a calculated one from the Alexandria database", "space_group": "P3m1", "cell": {"a": 4.233, "c": 5.026}, "sites": [["Au", "1a", 0, 0, 0], ["In", "1b", "1/3", "2/3", 0.2926], ["Te", "1c", "2/3", "1/3", 0.6979]]}}, "notes_on_the_results": {"notes": ["Through its 3 Te, Au shares edges with 3 In, and corners with 6 Au (Au–Te–Au 92°) and 3 In. Through its 3 Te, In shares edges with 3 Au, and corners with 3 Au and 6 In (In–Te–In 84°).", "No lower state came from starting with parallel spins."], "on_the_method": {"known_error": "On compounds with a large volume per atom in our tests, it missed measured formation enthalpies by 0.06 eV per atom and volumes by 1.7% on average. Its competing phases and elements may have used any of our builds. Put on one zero, their energies agreed within 0.13 meV per atom in nine of ten, but about one magnetic run in fifty ended in another state."}}, "run_times": {"relaxation_and_ground_state": ["The learned potential PET-MAD, first guess at the structure, which DFT may not use (3 atoms): 13 s on 4 vCPUs (Intel Xeon).", "r²SCAN+rVV10 single point, 4 runs (3 atoms): from 6 s (525 k-points, light settings) to 8 s (525 k-points, spin-polarised, light settings) on 4 vCPUs (AMD EPYC), summing to 29 s.", "r²SCAN+rVV10 relaxation (3 atoms, 486 k-points, 6 steps): 13 s on 4 vCPUs (AMD EPYC).", "r²SCAN+rVV10 relaxation (3 atoms, 3,328 k-points, 5 steps): 14 s on 16 vCPUs (AMD EPYC).", "r²SCAN+rVV10 single point with band energies (3 atoms, 800 k-points, bands at 330 k-points): 14 s on 4 vCPUs (AMD EPYC).", "r²SCAN+rVV10 single point with density of states (3 atoms, 2,304 k-points): 25 s on 4 vCPUs (AMD EPYC).", "r²SCAN+rVV10+SOC single point with density of states (3 atoms, 2,304 k-points): 17 s on 16 vCPUs (AMD EPYC).", "Together these used 15 vCPU-minutes."]}}